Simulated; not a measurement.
{"what": "Modifying a surface, as before an etch: O replaced by 2 F, on fluorinated wurtzite ZnO(0001), with 5.6 bridging F per nm²", "coverage": "3 exchanges in the cell, which is 2.8 per nm², or 1/4 for each (1×1) cell of the unreconstructed face", "series": "The coverage changes, through 1, 2, 3, 4 and 6 in the cell.", "method": "Plane-wave PAW DFT in our DFT code, with a smooth cutoff centred on 570 eV, a Γ-centred 2×2 mesh, a dipole correction, and Gaussian smearing of 0.02 eV, extrapolated to zero. Slabs and gases were relaxed in r²SCAN+rVV10. RPBE, rev-vdW-DF2 and HSE06 are single points on the r²SCAN+rVV10 structures and lattice, and of those only rev-vdW-DF2 has dispersion. The cell keeps the untreated lattice, so a modified layer can be strained. Energies have no zero-point, thermal or spin–orbit terms, and none is a barrier. Each slab's energy had a search for lower electronic states, spin-polarised ones included (a lighter one in HSE06). Each gas is the lowest of a few shapes, in each functional's own lowest spin, which needn't be the measured ground state.", "starting_surface": "Zn₄₈F₆H₆O₄₈, over 108.1 Å². The slab was cut from the bulk crystal, with 4 bilayers, of which the lowest 2 are held. It has one F for every two top Zn, at places that were sought with the learned potential PET-MAD and ranked in r²SCAN+rVV10. Its back has H on half of the O, which fills its bands. The slab is undoped, so the field of the crystal's spontaneous polarisation isn't screened by carriers.", "search": "Basin hopping with short anneals, on the learned potentials PET-MAD-XS and PET-MAD-S (1.6), which have no spin, tried 8,684 structures, with the added atoms on the surface, in its bonds and beneath it. From the lowest, 200 more were tried on another learned potential. The lowest structures at a lower coverage (repeated at other sites) were also tried here, first on a learned potential. The surface's own atoms could move, but none was added or lost beyond the exchange, which fixes only the net composition. A structure didn't count if a molecule had come off, if two like added atoms had bonded, if one lay among the held atoms, or if it stood over 6 Å above the starting top. DFT calculated 18 of them and relaxed 16, with PET-MAD-S choosing the optimiser's steps. The lowest in this cell needn't be the real surface's form, nor one that it can reach.", "known_errors": "This surface's values haven't been checked against measurements. On elemental metals, r²SCAN+rVV10 overbound 14 measured adatoms by a mean 12% of their bonds (0.41 eV), and RPBE erred by 5%. Against nine measured enthalpies of reactions among main-group gases, the bare electronic energies were off by a mean 2% (0.16 eV) in r²SCAN+rVV10, 8% in RPBE, 5% in rev-vdW-DF2 and 2% in HSE06. Against four of tungsten's fluorides, which also lack spin–orbit coupling, r²SCAN+rVV10 overbound by a mean 7% (0.9 eV). Removal energies haven't been checked against measurements, and aren't etch rates. They can jump by several eV between coverages, with how well the hole heals. Of about 1,600 whose remaining atoms another calculation also reached, a fifth were over 10% lower with the rest in its lowest known form. RPBE's removal energies can be far below the others'. In one test each on Si, TiN and HfO₂, relaxing the slabs in RPBE at its own volume raised them by 1, 5 and 19% (up to 0.65 eV), which closed under a fifth of that difference. A second search, twice as hard and from another seed, ended over 0.05 eV a cell above or below the first in 3 of 78 plain overlayers, and in 33 of 76 rebuilt layers. Those 33 differed by a median 3% of the mean reaction energy (0.04 eV), and four by over 10%. On the same structures and one k-point, VASP differed from our DFT code by a mean 0.7% in both 173 reaction energies (0.01 eV) and 100 removal energies (0.03 eV). Lower structures can still have been missed. A rebuilt layer's shift of levels depends on the structure that its search ended in, which all the methods share. In 76 such layers a second search moved it by a mean 22% (0.24 eV) in r²SCAN+rVV10, and by up to 2 eV, with a change of sign. It moved 78 plain overlayers' shifts by a mean 4%, and seven of those by 0.05 to 0.5 eV.", "lowest_structure_in_r²SCAN+rVV10": "Back bonds broken in the cell, besides those of the atoms that were exchanged: 2 (2 of them to the starting surface's bridging OH, NHₓ or F). Added atoms that lie beneath a neighbour: 3. New bonds among the surface's own atoms: 2 Zn–F.", "reaction_energies_eV (negative is downhill)": [{"reaction": "O(surface) + 2 HF(g) → 2 F(surface) + H₂O(g)", "mean_from_the_starting_surface": {"r²SCAN+rVV10": -1.83, "RPBE": -1.29, "rev-vdW-DF2": -1.49, "HSE06": -1.58}, "methods_on_its_sign": "they agree", "mean_from_2_to_3_in_the_cell": {"r²SCAN+rVV10": -1.78, "RPBE": -1.27, "rev-vdW-DF2": -1.46, "HSE06": -1.54}}, {"reaction": "O(surface) + F₂(g) → 2 F(surface) + 1/2 O₂(g)", "mean_from_the_starting_surface": {"r²SCAN+rVV10": -4.97, "RPBE": -4.33, "rev-vdW-DF2": -4.49, "HSE06": -4.78}, "methods_on_its_sign": "they agree"}], "taking_off_an_atom": {"about": "The energy to take one atom of the surface into the gas, alone or with ligands from within 5 Å. PET-MAD-S ranked up to 12 unlike atoms that have enough within that reach, mostly with only their own and the nearest others, and DFT relaxed what the easiest of those left behind. That had no further search, so each value is an upper bound on its reaction's energy in this cell. A lone atom was taken from a modified site. Bonds and moves are net changes, since a like atom can drop into the hole. Only these products were tried.", "from_this_surface": [{"leaves_as": "ZnF₂(g)", "its_unpaired_electrons_in_r²SCAN+rVV10": 0, "energy_eV": {"r²SCAN+rVV10": 4.16, "RPBE": 2.06, "rev-vdW-DF2": 3.28, "HSE06": 3.15}, "methods_on_the_sign": "they agree", "bonds_cut": {"Zn–O": 1, "Zn–F": 7}, "net_bonds_gained_by_the_rest": {"Zn–F": -1}, "its_ligands": "It had 2 of its 2 ligands already.", "atoms_tried": 7, "largest_move_of_the_rest_Å": 0.62}]}, "the_modified_layer": {"about": "All in r²SCAN+rVV10, as means over each group. For the surface's own atoms, two numbers are the values before and after the modification. Bonds are judged by distance. A back bond joins two of the starting surface's atoms, other than H and terminal groups, and counts as broken once it's 25% longer or another atom has gone into it. ICOHP (more negative for a stronger covalent bond, and not a bond energy) and the bond order ICOBI come from our DFT code's own, still provisional projection, and compare only between bonds of the same elements. Bader's charges are left out where their basins are in doubt. Löwdin's depend on the projection, and show only trends.", "added_atoms": [{"atoms": "3 F, bonded to 4 Zn, with at least one of those over 0.6 Å above it", "height_over_those_Å": -0.38, "Bader_charge_e": -0.8, "Löwdin_charge_e": -0.73, "F–Zn": {"length_Å": 2.192, "range_Å": [1.95, 2.36], "ICOHP_eV": -0.88, "ICOBI": 0.09}}, {"atoms": "3 F, bonded to 3 Zn", "height_over_those_Å": 0.94, "Bader_charge_e": -0.76, "Löwdin_charge_e": -0.72, "F–Zn": {"length_Å": 2.096, "range_Å": [1.98, 2.24], "ICOHP_eV": -1.16, "ICOBI": 0.13}}], "lowest_and_highest_added_atom_over_the_starting_top_Å": [-2.04, 0.08], "mean_distance_to_the_nearest_like_added_atom_Å": {"F": 2.65}, "the_surface's_atoms": [{"atoms": "6 Zn, bonded to 1 F of the added atoms", "rise_Å": -0.01, "Bader_charge_e": [1.31, 1.36], "change_of_Löwdin_charge_e": 0.02, "back_bonds_an_atom": {"before": 4.2, "kept": 3.5, "lost_in_the_exchange": 0.7, "new": {"F": 0.2}}, "kept_back_bonds": {"to": "F, O", "length_Å": [1.997, 2.001], "ICOHP_eV": [-1.85, -1.85], "ICOBI": [0.234, 0.233]}}, {"atoms": "3 Zn, bonded to 2 F of the added atoms", "rise_Å": 0.2, "Bader_charge_e": [1.35, 1.43], "change_of_Löwdin_charge_e": 0.03, "back_bonds_an_atom": {"before": 4.7, "kept": 3.7, "lost_in_the_exchange": 1.0}, "kept_back_bonds": {"to": "F, O", "length_Å": [2.063, 2.057], "ICOHP_eV": [-1.51, -1.5], "ICOBI": [0.194, 0.189]}}, {"atoms": "3 Zn, bonded to 3 F of the added atoms", "rise_Å": 0.48, "Bader_charge_e": [1.34, 1.46], "change_of_Löwdin_charge_e": 0.06, "back_bonds_an_atom": {"before": 4.3, "kept": 2.7, "lost_in_the_exchange": 1.7, "new": {"F": 0.3}}, "kept_back_bonds": {"to": "F, O", "length_Å": [2.043, 2.035], "ICOHP_eV": [-1.53, -1.52], "ICOBI": [0.193, 0.188]}}], "broken_back_bonds_in_the_cell": 2}, "levels_eV": {"about": "The edges are the highest filled and lowest empty levels on the mesh, from the vacuum over the top face. The whole slab's are often states of its untreated back, so the upper half's take only levels with a third or more of their weight above about the starting slab's middle, and can jump by 1 eV or more as a level crosses that share. They are a thin slab's, which may be surface states, and aren't the bulk's ionisation energy or electron affinity.", "edges": {"r²SCAN+rVV10": {"before": {"whole_slab": [-6.83, -5.19], "upper_half": [-6.83, -5.19]}, "after": {"whole_slab": [-7.34, -5.64], "upper_half": [-7.34, -5.64]}}, "HSE06": {"before": {"whole_slab": [-7.66, -4.72], "upper_half": [-7.66, -4.72]}, "after": {"whole_slab": [-8.24, -5.25], "upper_half": [-8.24, -5.25]}}}, "rise_of_the_vacuum_level_over_the_held_atoms'_potential": {"r²SCAN+rVV10": 0.52, "RPBE": 0.48, "rev-vdW-DF2": 0.47, "HSE06": 0.61}}, "other_structures": {"others_that_r²SCAN+rVV10_relaxed_to_within_0.01_to_0.2_eV_a_cell": 4, "some_with_other_sites_or_bonds (which needn't be the next lowest)": [{"r²SCAN+rVV10_energy_above_this_one_eV_a_cell": 0.25, "added_atoms": "3 F bonded to 4 Zn, with at least one of those over 0.6 Å above it; 2 F bonded to 3 Zn; 1 F bonded to 2 Zn. Broken bonds of the surface's own: 2. New ones: 2."}]}, "structure": {"about": "Relaxed in r²SCAN+rVV10, in Cartesian Å, and without its 54 deepest atoms.", "cell": [[11.174, 0.0, 0.0], [-5.587, 9.677, 0.0], [0.0, 0.0, 30.0]], "added": ["F 8.44 1.49 12.72", "F 2.54 8.16 12.61", "F 2.90 1.72 12.57", "F 7.36 0.06 10.66", "F 1.88 3.21 10.66", "F 4.66 1.76 10.60"], "others": ["F -0.35 6.46 12.77", "F 5.66 9.44 12.77", "F 5.55 3.28 12.72", "F 2.57 4.87 12.71", "F 0.11 3.11 12.61", "F 5.55 0.21 12.56", "Zn 6.63 1.73 11.91", "Zn 3.68 3.42 11.90", "Zn 0.70 4.90 11.78", "Zn 3.79 9.56 11.78", "Zn 0.72 8.00 11.74", "Zn 0.88 1.45 11.73", "Zn 3.75 0.14 11.51", "Zn 3.38 6.45 11.44", "Zn 9.40 2.98 11.43", "Zn -1.84 6.43 11.35", "Zn 6.39 8.12 11.34", "Zn 6.38 4.72 11.29", "O 7.37 6.42 11.01", "O 7.48 3.19 10.84", "O -3.68 9.65 10.81", "O 4.51 4.89 10.81", "O -1.08 4.73 10.79", "O -1.06 8.15 10.79", "O 4.53 7.93 10.79", "O 1.55 6.43 10.77", "O 10.28 1.38 10.74", "Zn 7.38 6.42 8.94", "Zn 7.43 3.18 8.89", "Zn -3.78 9.64 8.88", "Zn 1.74 6.41 8.87", "Zn 4.54 4.84 8.86", "Zn -1.03 8.05 8.85", "Zn -1.04 4.77 8.85", "Zn 4.54 8.00 8.84", "Zn 10.18 1.53 8.84", "Zn 1.81 9.64 8.71", "Zn 1.79 3.20 8.71", "Zn 4.58 1.61 8.62", "O 6.45 4.81 8.26", "O 6.45 8.01 8.25", "O 6.47 1.60 8.20", "O 0.83 8.04 8.20", "O 0.88 1.56 8.20", "O 0.82 4.80 8.20", "O -1.96 6.42 8.19", "O 9.25 3.15 8.15", "O 3.59 6.42 8.15", "O -1.94 9.66 8.14", "O 3.65 3.23 8.13", "O 3.65 9.62 8.13"]}, "run_times": ["r²SCAN+rVV10 relaxation of the starting surface in our DFT code, with other functionals' single points (108 atoms): 796 s on 16 vCPUs (AMD EPYC).", "r²SCAN+rVV10 relaxations of a gas in our DFT code, with other functionals' single points, 5 runs (2 to 3 atoms): 143 to 1,851 s each on 8 vCPUs (AMD EPYC, Intel Xeon).", "r²SCAN+rVV10 relaxations with the treatment undone, in our DFT code (108 atoms): 396 s on 16 vCPUs (Intel Xeon).", "HSE06 single points in our DFT code, from r²SCAN+rVV10's states (108 atoms): 33 s on one H200.", "basin hopping on the learned potentials PET-MAD-XS and PET-MAD-S (1.6), 2 runs (111 atoms): 1,115 to 1,331 s each on 16 vCPUs (AMD EPYC).", "random changes to structures, with no calculation: 8 s on 4 vCPUs (AMD EPYC).", "relaxations with a learned potential, and not DFT, 2 runs (111 atoms): 1 to 22 s each on one shared H100.", "r²SCAN+rVV10 relaxations of a coverage's candidates in our DFT code, with other functionals' single points (111 atoms): 4,463 s on 16 vCPUs (AMD EPYC 9755).", "r²SCAN+rVV10 relaxations of the surfaces that products leave behind, in our DFT code, with other functionals' single points (108 atoms): 721 s on 16 vCPUs (AMD EPYC).", "HSE06 single points in our DFT code, from r²SCAN+rVV10's states (111 atoms): 2,094 s on 32 vCPUs (AMD EPYC 9755)."]}